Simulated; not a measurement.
{"formula": "Eu2GeS4", "space_group": "P2_1", "property": "orbital make-up of the electronic states", "method": {"name": "r²SCAN, with Löwdin's projections of the states", "program": "our DFT code", "known_error": "In our tests on 61 crystals, our DFT code and VASP agreed within 0.05 eV on a centre and 1 point on a share nine times in ten, but another choice of orbitals often changes a share by 10 to 60% of itself, and typically moves a centre by 0.1 eV, or by 0.3 for an early metal's d and 0.7 for a metal's p."}, "notes": ["Our DFT code projects the states on free atoms' orbitals, made orthogonal by Löwdin's method, and our own script averages over energy, so counts and shares are approximate.", "A shell's centre is the mean energy of the middle 80% of its filled states, over all its element's atoms, and its marks are the means around their 10% and 90% points. Its count includes its share of the bonds, so a formally empty shell has one too.", "Energies are from the valence-band top, and states are counted down to −12 eV, or −17 for Eu 5d, Ge 4s, Ge 4p and S 3p. A shell may have gaps between its marks, so its centre is a mean and needn't be a level. Weight in a distant band can pull a mark far out, and the centre too.", "The shares of the highest filled and the lowest empty state are means over any states that are degenerate with them. Those within 0.3 eV can differ, since a flatter band nearby can outweigh that state.", "The rest of the states lies in shells that aren't named, such as most elements' outer s, or in no orbital, as between the atoms. Most metals' empty p shells aren't projected on, so their neighbours' counts and shares take in part of that weight.", "The d shell of Eu is wide enough to take in part of the neighbours' states, so its weight in the filled states can be too high.", "These states are calculated without spin–orbit coupling, which would split Eu 4f.", "The remaining notes are on the crystal's structure and ground state.", "r²SCAN can make the volume of a compound of divalent Eu 5% too small.", "r²SCAN puts europium's filled 4f states too high, so the real gap may be much wider than r²SCAN's.", "r²SCAN can choose the wrong magnetic order, or give one to a crystal that really has none."], "values": {"filled_shells": {"Eu 5d": {"electrons_per_atom": 1.3, "centre_eV": null, "lower_mark_eV": null, "upper_mark_eV": -2.9}, "Eu 4f": {"electrons_per_atom": 6.9, "centre_eV": -0.2, "lower_mark_eV": -0.4, "upper_mark_eV": 0.0}, "Ge 4s": {"electrons_per_atom": 1.1, "centre_eV": -11.85, "lower_mark_eV": -15.9, "upper_mark_eV": -8.4}, "Ge 4p": {"electrons_per_atom": 2.2, "centre_eV": null, "lower_mark_eV": null, "upper_mark_eV": -5.1}, "S 3p": {"electrons_per_atom": 4.6, "centre_eV": -4.19, "lower_mark_eV": -6.6, "upper_mark_eV": -2.9}}, "shares_within_0.3_eV_of_the_valence_band_top_percent": {"Eu 4f": 98, "S 3p": 1, "Eu 5d": 1}, "shares_within_0.3_eV_of_the_conduction_band_bottom_percent": {"Eu 5d": 28, "S 3p": 26, "Ge 4s": 24, "Eu 4f": 8, "Ge 4p": 2, "the rest": 12}, "shares_of_the_highest_filled_state_percent": {"Eu 4f": 94, "S 3p": 3, "Eu 5d": 1}, "shares_of_the_lowest_empty_state_percent": {"Eu 5d": 63, "S 3p": 11, "Eu 4f": 10, "Ge 4s": 6, "Ge 4p": 2, "the rest": 7}, "other_spins_edge_below_the_valence_band_top_eV": 2.44, "other_spins_edge_above_the_conduction_band_bottom_eV": 0.26, "top_and_bottom_have_opposite_spins": false}, "structure": {"cell": {"a": 6.646, "b": 6.793, "c": 8.025, "beta": 107.98}, "sites": [["Eu", "2a", 0.2161, 0, 0.0519], ["Eu", "2a", 0.2605, 0.9899, 0.5655], ["Ge", "2a", 0.2344, 0.53, 0.8035], ["S", "2a", 0.011, 0.2647, 0.264], ["S", "2a", 0.0302, 0.2644, 0.7487], ["S", "2a", 0.4155, 0.5763, 0.0826], ["S", "2a", 0.4298, 0.5639, 0.6256]], "relaxed_in": "r²SCAN", "starting_structure": "a calculated one from the Materials Project"}, "ground_state": {"method": "r²SCAN", "program": "our DFT code", "energy_above_hull_meV_per_atom": 0, "magnetic_order": "ferromagnetic"}, "notes_on_the_results": {"notes": ["Part of Eu 5d lies far down, among the s bands, which pull its lower mark down to −14.5 eV, and can pull its centre too, which comes out at −6.10 eV, so neither is given as a value.", "Part of Ge 4p lies far down, among the s bands, which pull its lower mark down to −14.2 eV, and can pull its centre too, which comes out at −8.20 eV, so neither is given as a value."]}, "run_times": {"this_property": ["Our DFT code, r²SCAN single point with density of states (14 atoms, 100 k-points, 576-point k-mesh for the density of states, spin-polarised): 4.7 min on 16 vCPUs (AMD EPYC)."]}}